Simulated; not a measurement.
{"formula": "Hf6FeCo", "space_group": "Amm2", "property": "relaxed structure and formation energy", "method": {"name": "r²SCAN", "program": "dft", "known_error": "On magnetic metals in our tests, it missed measured formation enthalpies by 0.08 eV per atom and volumes by 2% on average. Its competing phases and elements may have used any of our builds. Put on one zero, their energies agreed within 0.13 meV per atom in nine of ten, but about one magnetic run in fifty ended in another state."}, "notes": ["A learned potential took the relaxation's first steps, and DFT finished it. No distortion of lower symmetry was looked for, except any that an order of spins or orbitals brings, so the crystal may be unstable against one.", "The values with spin–orbit coupling rest on a further run, with no atom moved and the spins started along c. All the others leave it out.", "The hull is built from a list of measured and predicted phases of these elements, in the same method. Most of those were relaxed by a learned potential and then loosely by DFT, which in a few left the potential's cell as it was.", "In our tests the cohesive energies of 22 transition metals missed by 0.4 eV per atom on average, and a compound carries its elements' errors in proportion.", "The states at the Fermi level are averaged over about 0.1 eV.", "A label such as Hf1 counts that element's sites, in the structure's order.", "The formation energy is relative to hcp Hf, ferromagnetic bcc Fe and ferromagnetic fcc Co (lower in r²SCAN than its usual form).", "Our list of phases has no other structure of this formula, so none was compared.", "r²SCAN puts the magnetic metals Cr, Fe and Co too low in energy beside many of their compounds, so one that has been made can seem unstable, most of all where that element is among its competing phases. In our tests, the formation energies of CoSb, Co₂P, Zr₂Co, HfCo₂, FeGe, FeSi and Cr₃Si lay about 0.1 to 0.2 eV per atom above measured ones, but those of Pt's alloys with Cr or Fe (CrPt₃, FePt, FePt₃ and Fe₃Pt) lay about as far below.", "r²SCAN can give a metal moments that are too large, or that the real one lacks, and can choose the wrong order."], "caution": "Some of these results are doubtful; see the notes after them.", "structure": {"cell": {"a": 8.729, "b": 3.243, "c": 10.874}, "sites": [["Hf", "2a", 0, 0, 0], ["Hf", "2b", 0.5, 0, 0.1391], ["Hf", "4c", 0.1917, 0, 0.7045], ["Hf", "4c", 0.3071, 0, 0.4311], ["Fe", "2a", 0, 0, 0.3079], ["Co", "2b", 0.5, 0, 0.8307]], "relaxed_in": "r²SCAN", "before_relaxation": {"source": "a calculated one from the Open Quantum Materials Database", "space_group": "Amm2", "cell": {"a": 8.763, "b": 3.252, "c": 10.768}, "sites": [["Hf", "2a", 0, 0, 0], ["Hf", "2b", 0.5, 0, 0.151], ["Hf", "4c", 0.1902, 0, 0.7128], ["Hf", "4c", 0.3094, 0, 0.4393], ["Fe", "2a", 0, 0, 0.3102], ["Co", "2b", 0.5, 0, 0.8464]]}}, "values": {"formation_energy_eV_per_atom": -0.086, "energy_above_hull_meV_per_atom": 65, "cohesive_energy_eV_per_atom": 6.03, "band_gap_eV": 0.0, "states_at_fermi_level_per_eV_per_atom": 0.75, "unenhanced_sommerfeld_coefficient_mJ_per_K2_per_mol_of_atoms": 1.77, "density_g_per_cm3": 12.79, "volume_Å3_per_atom": 19.24, "magnetic_order": "antiferromagnetic", "kind_of_order_is_decided_in_this_method": false, "net_moment_μB_per_formula_unit": 0.0, "formation_energy_with_spin_orbit_eV_per_atom": -0.093, "band_gap_with_spin_orbit_eV": 0.0, "states_at_fermi_level_with_spin_orbit_per_eV_per_atom": 0.76, "dimensions_of_bonding": 3, "is_polar": true, "nearest_neighbours_Å": {"Hf–Co": 2.58, "Hf–Fe": 2.59}, "neighbours": {"Hf1": "3 Fe (2 at 2.64 and 1 at 3.35 Å, the nearest two 76° apart) and 10 Hf (8 at 3.22 and 2 at 3.24 Å)", "Hf2": "3 Co (2 at 2.64 and 1 at 3.35 Å, the nearest two 76° apart) and 10 Hf (4 at 3.22, 2 at 3.24 and 4 at 3.25 Å)", "Hf3": "2 Fe at 2.59 Å (78° apart), 1 Co at 3.02 Å and 10 Hf at 3.12 to 3.35 Å", "Hf4": "2 Co at 2.58 Å (78° apart), 1 Fe at 3.00 Å and 10 Hf at 3.12 to 3.37 Å", "Fe": "9 Hf (6 at 2.59 to 2.64 and 3 at 3.00 to 3.35 Å) and 2 Fe at 3.24 Å", "Co": "9 Hf (6 at 2.58 to 2.64 and 3 at 3.02 to 3.35 Å) and 2 Co at 3.24 Å"}, "lowest_mixture_of_other_formulas": [{"formula": "Hf", "share_of_atoms": 0.562}, {"formula": "HfCo", "space_group": "Pm-3m", "share_of_atoms": 0.25, "formation_energy_eV_per_atom": -0.412, "structure_is_from": "the Materials Project"}, {"formula": "HfFe2", "space_group": "Fd-3m", "share_of_atoms": 0.188, "formation_energy_eV_per_atom": -0.256, "structure_is_from": "the Materials Project"}], "energy_above_that_mixture_meV_per_atom": 65}, "notes_on_the_results": {"notes": ["The relaxed crystal is itself among the listed phases, one from OQMD.", "The magnetic order is undecided, since the lowest states are too close to rank with confidence."]}, "run_times": {"relaxation_and_ground_state": ["The learned potential PET-OMat, first guess at the structure, which DFT may not use (8 atoms): 8 s on 4 vCPUs (AMD EPYC).", "r²SCAN single point, 9 runs (8 atoms): from 25 s (288 k-points, light settings) to 1.8 min (288 k-points, spin-polarised, light settings) on 4 vCPUs (AMD EPYC), summing to 8.3 min.", "r²SCAN single point, 17 runs (spin-polarised): from 42 s (8 atoms, 768 k-points) to 7.0 min (32 atoms, 96 k-points, light settings) on 16 vCPUs, summing to 38 min.", "r²SCAN relaxation, 3 runs (spin-polarised): from 36 s to 85 s (both of those: 16 atoms, 144 k-points, 5 steps) on 16 vCPUs (AMD EPYC), summing to 2.9 min.", "r²SCAN single point with band energies (16 atoms, 384 k-points, bands at 165 k-points, spin-polarised): 1.9 min on 16 vCPUs (AMD EPYC).", "r²SCAN single point with density of states (16 atoms, 72 k-points, 576-point k-mesh for the density of states, spin-polarised): 70 s on 16 vCPUs (AMD EPYC).", "r²SCAN+SOC single point with density of states (16 atoms, 72 k-points, 576-point k-mesh for the density of states): 5.2 min on 16 vCPUs (AMD EPYC).", "Together these used 14 vCPU-hours."]}}